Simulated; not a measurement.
{"formula": "FeAl2O4", "space_group": "Fd-3m", "property": "the elastic constants, and the bulk, shear and Young's moduli, in a hybrid", "method": {"name": "small strains in a hybrid, starting from the crystal as relaxed in HSEsol", "program": "dft", "run_in": "HSEsol", "as_run": ["The DFT code strained the relaxed crystal in HSEsol. Its stresses aren't corrected for its coarse k-mesh, since we make no such correction for a magnetic insulator."], "in_general": "The crystal is strained slightly along each independent direction, in the hybrid that relaxed it and its own magnetic order. Each cell's atoms are relaxed on a coarse k-mesh, and r²SCAN's change of stress on a fine one corrects for that, except in a magnetic or correlated insulator, or where a strain nearly closes r²SCAN's gap. The moduli are Hill's means at 0 K. The DFT code relaxes the crystal and each strained cell's atoms, and gives the stresses. Our own scripts combine them and fit the constants."}, "notes": ["The DFT code strained the relaxed crystal in HSEsol. Its stresses aren't corrected for its coarse k-mesh, since we make no such correction for a magnetic insulator."], "values": {"bulk_modulus_in_GPa": 217, "shear_modulus_in_GPa": 87, "Young's_modulus_in_GPa": 231}, "structure": {"origin_choice": 2, "cell": {"a": 8.084}, "sites": [["Fe", "8a", 0.125, 0.125, 0.125], ["Al", "16d", 0.5, 0.5, 0.5], ["O", "32e", 0.2651, 0.2651, 0.2651]], "relaxed_in": "HSEsol", "starting_structure": "a calculated one from the Materials Project"}, "notes_on_the_results": {"notes": ["Elastic constants in GPa (atoms relaxed under strains of about 1%, averaged over magnetic domains): C₁₁ = 285, C₁₂ = 183, C₄₄ = 125.", "A polycrystal, by Hill's mean: bulk modulus 217 GPa, shear modulus 87.3 GPa, Young's modulus 231 GPa, Poisson's ratio 0.32."]}, "run_times": {"this_calculation": ["HSEsol relaxation in a fixed cell for the elastic constants, 5 runs (14 atoms, 75 k-points, spin-polarised): from 2.0 min (3 steps) to 18 min (7 steps) on 16 vCPUs, summing to 50 min."]}}